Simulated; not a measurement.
{"formula": "AgCdInS3", "space_group": "Cm", "property": "point defect", "of": {"defect": "In vacancy"}, "method": {"name": "HSE06 supercell at one k-point, with the atoms held where r²SCAN+rVV10 left them after a search in PBEsol, and corrected for its size", "program": "VASP 6.6.1, with our DFT code for the band gap and the permittivities, and pydefect 0.10.1 for the correction", "known_error": "This sort of defect wasn't checked systematically, but donors' levels deeper than 0.1 eV were 0.3 eV from measured ones on average, and anion vacancies' 0.5 eV; it binds localised holes less deeply than our study in r²SCAN, by up to 2 eV in the widest gaps."}, "notes": ["Charges from +1 to −3 were calculated, in a supercell of 48 atoms whose images lie 10.0 Å apart. There, at one mean-value k-point, away from Γ, VASP relaxed 26 defect structures with PBEsol, and then, with r²SCAN+rVV10, the best at each charge that the defect held. A relaxation stops, often at its first step in the second functional, once it is predicted to gain under 4 meV more in the first or 8 meV in the second, and that gain is counted. One that runs out of steps may have up to 50 meV left. The size correction (after Kumagai and Oba) uses a static permittivity of 9.2 to 10.3 by axis.", "VASP then ran HSE06 on six of the defect's structures and on the perfect cell, with the atoms held. Those are the states that were stable in r²SCAN or might become so, and the hybrid hasn't tested any other charge. The valence-band top is the perfect cell's highest level, moved by r²SCAN's step from its k-point to the true top, and the gap of 1.3 eV is HSE06's by our DFT code.", "At a charge of −1 or above, the vacancy's holes can bond the anions around it in many ways. So further starting structures brought those anions together, or moved one towards the empty site. The most promising new structures, if any, were also relaxed in r²SCAN+rVV10, and count where it finds them clearly lower. A still lower one isn't ruled out.", "Only the nearest neighbours are listed, so longer bonds may be left out.", "The remaining notes are on the crystal's structure and ground state.", "r²SCAN+rVV10 puts Cu's and Ag's filled d levels too high, so such a compound's gap is typically 0.6 to 1.1 eV too narrow, and can close."], "caution": "Some of these results are doubtful; see the notes after them.", "structure": {"cell": {"a": 13.647, "b": 4.076, "c": 5.87, "beta": 115.59}, "sites": [["Ag", "2a", 0, 0, 0], ["Cd", "2a", 0.3358, 0, 0.3373], ["In", "2a", 0.6627, 0, 0.6511], ["S", "2a", 0.167, 0, 0.9073], ["S", "2a", 0.5004, 0, 0.2547], ["S", "2a", 0.829, 0, 0.5848]], "relaxed_in": "r²SCAN+rVV10", "starting_structure": "a calculated one, made by putting other elements into a structure from the Materials Project or the Crystallography Open Database and relaxing it with the learned potential PET-OMat"}, "values": {"host_band_gap_eV": 1.25, "stable_charges": [1, -1], "further_charges_may_be_stable": true, "transition_levels": [{"charges": "+1/-1", "above_valence_band_eV": 0.7, "below_conduction_band_eV": 0.55}]}, "ground_state": {"method": "r²SCAN+rVV10", "program": "our DFT code", "energy_above_hull_meV_per_atom": 20, "magnetic_order": "none"}, "notes_on_the_results": {"notes": ["As the Fermi level rises through the gap, the defect's charge goes from +1 to −1. (+1/−1) lies 0.70 eV above the valence-band top and 0.55 eV below the conduction-band bottom. It takes more than one electron at once (negative U), and there the charge 0 lies 0.53 eV higher by a hydrogen-like estimate.", "Counting from the valence-band top, the study from r²SCAN+rVV10's energies, in the same gap, has (+1/−1) at 0.52 eV; (−1/−2) unsettled at 0.96 eV. That study's energy at a charge of −2 isn't plain r²SCAN's, whose self-interaction tends to spread a carrier. The trapped hole's energy is taken from its orbital, as calculated in the same structure without that carrier.", "At a charge of −1, one S atom nearby moves 1.4 Å towards the site, and then has 1 S at 2.09 Å, while one other S atom moves 0.7 Å. At a charge of +1, one S atom nearby moves 2.4 Å, into the empty site, and then has 2 S at 2.09 Å.", "With self-interaction taken out, the study in r²SCAN traps a hole 1.33 eV from the valence-band top, at a charge of −2. Methods can differ by half an eV or more on such a carrier, even on one structure.", "The study in r²SCAN has these doubts, which the hybrid hasn't tested. With the Fermi level at the conduction-band bottom, Cd on In's site and a distant vacancy of Cd together cost 1.3 eV less, so there this vacancy may turn into such a pair."]}, "run_times": {"this_property": ["Our DFT code, r²SCAN single point, 2 runs (6 atoms): 6 s (64 k-points) and 18 s (243 k-points) on 4 vCPUs (Intel Xeon).", "Our DFT code, r²SCAN single point with band energies, 2 runs (6 atoms, 144 k-points): 10 s (bands at 10 k-points) and 29 s (bands at 283 k-points) on 4 vCPUs (Intel Xeon).", "Our DFT code, HSE06 single point with band energies (6 atoms, 135 k-points, bands at 1 k-point): 2.4 min on 16 vCPUs (Intel Xeon).", "Our DFT code, r²SCAN single point with band energies (6 atoms, 135 k-points, bands at 4 k-points): 5 s on 4 vCPUs (Intel Xeon 6975P-C).", "Our DFT code, r²SCAN DFPT Γ-point phonons, permittivity and Born charges with their ground state (6 atoms, 243 k-points, further k-points of its own for the field's response): 7 s on one H100 GPU.", "pydefect, finite-size charge corrections, 44 runs: 2 to 4 s each on 4 vCPUs, summing to 1.9 min.", "Its runs, timed or not, include those on the perfect crystal, and the semilocal search for the defect's structures."]}}